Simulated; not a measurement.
{"series": "recombinative desorption, as the site changes (reaction: Cl* + H* → HCl(g); crystal: Si; face: (001)-2×1; cover of the other sites: none; top layers: with its top layer of Ge)", "what_changes": "the site", "about": "These values are gathered from the members' own records, and the series may have further members that aren't given here. A pair of members is compared in the methods that have both. The methods disagree on it if two put it in opposite orders, each by more than any stated margin, and it's otherwise too close to tell if one is within that margin. Signs are counted likewise. A percentage is null where the mean size is within the margin. Agreement between methods doesn't show that they're right.", "quantities": [{"quantity": "the barrier from the lowest earlier minimum on the surface to the saddle, in eV", "methods_and_checks": ["Plane-wave PAW DFT on slabs in the DFT code, with no zero-point terms. A learned potential proposed the structures, r²SCAN+rVV10 converged them, and any other method is a single point on those. This sort of step missed our check against measurements. Against 6 measured barriers to the desorption of H₂ from Si, Ge and diamond, and of HCl and HBr from Ge, with zero-point terms added and the lowest of our mechanisms for each, r²SCAN+rVV10 was off by 0.33 eV on average (15% of their mean size), and too high in 4. On the same structures the error was 0.34 eV (15%) in HSE06-D3(BJ), 0.43 eV (19%) in rev-vdW-DF2, 0.49 eV (21%) in RPBE. Of 8 differences over 0.3 eV between those cases, r²SCAN+rVV10 had the right sign in 8, and was off by 0.63 eV (39%) on average. Most of the references rest on desorption peaks with an assumed prefactor, and are uncertain by about 15%. The largest misses, on diamond, are each for one mechanism. RPBE has no dispersion term, so can put a state that dispersion binds, as it does a large adsorbed molecule, far too high. The methods' agreement is therefore also counted without it."], "members": [{"member": "at neighbouring atoms of two dimers in one row (Ge–Cl and Ge–H)", "r²SCAN+rVV10": 1.31, "HSE06-D3(BJ)": 1.29, "rev-vdW-DF2": 1.11, "RPBE": 1.13}, {"member": "at the two atoms of one dimer (Ge–Cl and Ge–H)", "r²SCAN+rVV10": 1.65, "HSE06-D3(BJ)": 1.66, "rev-vdW-DF2": 1.44, "RPBE": 1.45}], "agreement": {"margin": 0.03, "all methods but RPBE": {"on_each_member's_sign": {"agree": 2, "disagree": 0}, "on_each_pair's_order": {"agree": 1, "disagree": 0}}, "all methods": {"on_each_member's_sign": {"agree": 2, "disagree": 0}, "on_each_pair's_order": {"agree": 1, "disagree": 0}}, "HSE06-D3(BJ) against r²SCAN+rVV10": {"on_each_member's_sign": {"agree": 2, "disagree": 0}, "on_each_pair's_order": {"agree": 1, "disagree": 0}, "mean_difference": -0.005, "mean_absolute_difference_as_percent_of_the_mean_size": 1.0, "mean_absolute_difference_in_changes_between_members_as_percent_of_their_mean_size": 8.8}, "rev-vdW-DF2 against r²SCAN+rVV10": {"on_each_member's_sign": {"agree": 2, "disagree": 0}, "on_each_pair's_order": {"agree": 1, "disagree": 0}, "mean_difference": -0.205, "mean_absolute_difference_as_percent_of_the_mean_size": 13.9, "mean_absolute_difference_in_changes_between_members_as_percent_of_their_mean_size": 2.9}, "RPBE against r²SCAN+rVV10": {"on_each_member's_sign": {"agree": 2, "disagree": 0}, "on_each_pair's_order": {"agree": 1, "disagree": 0}, "mean_difference": -0.19, "mean_absolute_difference_as_percent_of_the_mean_size": 12.8, "mean_absolute_difference_in_changes_between_members_as_percent_of_their_mean_size": 5.9}}}, {"quantity": "the largest rise on the whole way from the reactants to the products, any desorption included, in eV", "methods_and_checks": ["Plane-wave PAW DFT on slabs in the DFT code, with no zero-point terms. A learned potential proposed the structures, r²SCAN+rVV10 converged them, and any other method is a single point on those. This sort of step missed our check against measurements. Against 6 measured barriers to the desorption of H₂ from Si, Ge and diamond, and of HCl and HBr from Ge, with zero-point terms added and the lowest of our mechanisms for each, r²SCAN+rVV10 was off by 0.33 eV on average (15% of their mean size), and too high in 4. On the same structures the error was 0.34 eV (15%) in HSE06-D3(BJ), 0.43 eV (19%) in rev-vdW-DF2, 0.49 eV (21%) in RPBE. Of 8 differences over 0.3 eV between those cases, r²SCAN+rVV10 had the right sign in 8, and was off by 0.63 eV (39%) on average. Most of the references rest on desorption peaks with an assumed prefactor, and are uncertain by about 15%. The largest misses, on diamond, are each for one mechanism. RPBE has no dispersion term, so can put a state that dispersion binds, as it does a large adsorbed molecule, far too high. The methods' agreement is therefore also counted without it."], "members": [{"member": "at neighbouring atoms of two dimers in one row (Ge–Cl and Ge–H)", "r²SCAN+rVV10": 1.76, "HSE06-D3(BJ)": 1.71, "rev-vdW-DF2": 1.5, "RPBE": 1.14}, {"member": "at the two atoms of one dimer (Ge–Cl and Ge–H)", "r²SCAN+rVV10": 1.96, "HSE06-D3(BJ)": 1.93, "rev-vdW-DF2": 1.66, "RPBE": 1.45}], "agreement": {"margin": 0.03, "all methods but RPBE": {"on_each_member's_sign": {"agree": 2, "disagree": 0}, "on_each_pair's_order": {"agree": 1, "disagree": 0}}, "all methods": {"on_each_member's_sign": {"agree": 2, "disagree": 0}, "on_each_pair's_order": {"agree": 1, "disagree": 0}}, "HSE06-D3(BJ) against r²SCAN+rVV10": {"on_each_member's_sign": {"agree": 2, "disagree": 0}, "on_each_pair's_order": {"agree": 1, "disagree": 0}, "mean_difference": -0.04, "mean_absolute_difference_as_percent_of_the_mean_size": 2.2, "mean_absolute_difference_in_changes_between_members_as_percent_of_their_mean_size": 10.0}, "rev-vdW-DF2 against r²SCAN+rVV10": {"on_each_member's_sign": {"agree": 2, "disagree": 0}, "on_each_pair's_order": {"agree": 1, "disagree": 0}, "mean_difference": -0.28, "mean_absolute_difference_as_percent_of_the_mean_size": 15.1, "mean_absolute_difference_in_changes_between_members_as_percent_of_their_mean_size": 20.0}, "RPBE against r²SCAN+rVV10": {"on_each_member's_sign": {"agree": 2, "disagree": 0}, "on_each_pair's_order": {"agree": 1, "disagree": 0}, "mean_difference": -0.565, "mean_absolute_difference_as_percent_of_the_mean_size": 30.4, "mean_absolute_difference_in_changes_between_members_as_percent_of_their_mean_size": 55.0}}}, {"quantity": "the reaction energy, in eV", "methods_and_checks": ["Plane-wave PAW DFT on slabs in the DFT code, with no zero-point terms. A learned potential proposed the structures, r²SCAN+rVV10 converged them, and any other method is a single point on those. This sort of step missed our check against measurements. Against 6 measured barriers to the desorption of H₂ from Si, Ge and diamond, and of HCl and HBr from Ge, with zero-point terms added and the lowest of our mechanisms for each, r²SCAN+rVV10 was off by 0.33 eV on average (15% of their mean size), and too high in 4. On the same structures the error was 0.34 eV (15%) in HSE06-D3(BJ), 0.43 eV (19%) in rev-vdW-DF2, 0.49 eV (21%) in RPBE. Of 8 differences over 0.3 eV between those cases, r²SCAN+rVV10 had the right sign in 8, and was off by 0.63 eV (39%) on average. Most of the references rest on desorption peaks with an assumed prefactor, and are uncertain by about 15%. The largest misses, on diamond, are each for one mechanism. RPBE has no dispersion term, so can put a state that dispersion binds, as it does a large adsorbed molecule, far too high. The methods' agreement is therefore also counted without it."], "members": [{"member": "at neighbouring atoms of two dimers in one row (Ge–Cl and Ge–H)", "r²SCAN+rVV10": 1.76, "HSE06-D3(BJ)": 1.71, "rev-vdW-DF2": 1.5, "RPBE": 1.14}, {"member": "at the two atoms of one dimer (Ge–Cl and Ge–H)", "r²SCAN+rVV10": 1.96, "HSE06-D3(BJ)": 1.93, "rev-vdW-DF2": 1.66, "RPBE": 1.31}], "agreement": {"margin": 0.03, "all methods but RPBE": {"on_each_member's_sign": {"agree": 2, "disagree": 0}, "on_each_pair's_order": {"agree": 1, "disagree": 0}}, "all methods": {"on_each_member's_sign": {"agree": 2, "disagree": 0}, "on_each_pair's_order": {"agree": 1, "disagree": 0}}, "HSE06-D3(BJ) against r²SCAN+rVV10": {"on_each_member's_sign": {"agree": 2, "disagree": 0}, "on_each_pair's_order": {"agree": 1, "disagree": 0}, "mean_difference": -0.04, "mean_absolute_difference_as_percent_of_the_mean_size": 2.2, "mean_absolute_difference_in_changes_between_members_as_percent_of_their_mean_size": 10.0}, "rev-vdW-DF2 against r²SCAN+rVV10": {"on_each_member's_sign": {"agree": 2, "disagree": 0}, "on_each_pair's_order": {"agree": 1, "disagree": 0}, "mean_difference": -0.28, "mean_absolute_difference_as_percent_of_the_mean_size": 15.1, "mean_absolute_difference_in_changes_between_members_as_percent_of_their_mean_size": 20.0}, "RPBE against r²SCAN+rVV10": {"on_each_member's_sign": {"agree": 2, "disagree": 0}, "on_each_pair's_order": {"agree": 1, "disagree": 0}, "mean_difference": -0.635, "mean_absolute_difference_as_percent_of_the_mean_size": 34.1, "mean_absolute_difference_in_changes_between_members_as_percent_of_their_mean_size": 15.0}}}]}